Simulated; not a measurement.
{"title": "InCl(g) → InCl*, on InAs(110)", "sort": "adsorption of a growth species", "process": "epitaxy on InAs from the vapour, or its doping, pretreatment or contamination", "equation": "InCl(g) → InCl*", "surface": "InAs(110): unreconstructed, and the face of cleavage rather than the usual one of growth. It is clean. In the equation, * marks a group on the surface.", "molecules": ["indium monochloride"], "series": [{"series": "adsorption of a growth species, as the reaction changes (crystal: InAs; face: (110); cover: none)", "what_changes": "the reaction", "here": "InCl(g) → InCl*"}, {"series": "adsorption of a growth species, as the crystal changes (reaction: InCl(g) → InCl*; face: (110); cover: none)", "what_changes": "the crystal", "here": "InAs"}, {"series": "adsorption of a growth species, as the face changes (reaction: InCl(g) → InCl*; crystal: InAs; cover: none)", "what_changes": "the face", "here": "(110)"}], "method": {"slab": "The slab has 5 atomic layers, and was built at the bulk's r²SCAN+rVV10 lattice constants. Its lowest layer is held, as is the underside's ending of H. The top's reconstruction and cover were chosen, and weren't tested against others. For this record DFT relaxed all but the 24 held atoms of the slab's 72 (In₃₀As₃₀H₁₂), in a periodic cell of 12.90 by 12.17 Å at 90° (1.57 nm²) that is 27.5 Å high.", "dft": "Plane-wave PAW DFT in our DFT code, with a cutoff of 510 eV (around which the plane waves fade out), a 2×2 mesh of k-points shifted from Γ by 0.5 and 0.5 of a step, Gaussian smearing of 0.02 eV and a dipole correction. Each gas is one molecule in a box, at the same cutoff. Structures were converged on r²SCAN+rVV10's own forces, to 0.03 eV/Å unless a doubt says otherwise, by our optimiser, in which a learned potential only chooses the next point. Each energy is then a single point with a search for lower electronic states, magnetic ones included. The values in HSE06-D3(BJ), rev-vdW-DF2, RPBE and ωB97M-V are such single points on r²SCAN+rVV10's structures, and not those methods' own minima or saddles. RPBE has no dispersion term, so can put a state that dispersion binds, as it does a large adsorbed molecule, far too high.", "search": "Where a state's sites or forms were searched, that was done with the potential PET-MAD (PET-MAD-S 1.6, learned from r²SCAN without spin), with D3(BJ) added. DFT relaxed the lowest few, and its lowest is given, passing over any that were seen to have split or swapped atoms. A lower form may exist."}, "known_errors": ["This sort of step hasn't been checked against measurements. Where 17 of our saddles' energies from the gas were set against experiments, mostly for small molecules on silicon and metals, r²SCAN+rVV10 was off by 0.38 eV on average (70% of their mean size), and too low in 16. On the same structures the error was 0.30 eV (55%) in rev-vdW-DF2, 0.28 eV (51%) in RPBE.", "On our structures, mostly of non-metals, VASP's single points repeated 133 of r²SCAN+rVV10's barriers to 0.008 eV on average (1% of their mean size), and 159 reaction energies to 0.012 eV (1%). A finer k-mesh moved such values by under 0.01 eV on average (under 1%), and by 0.17 eV at most.", "Energies are electronic ones, extrapolated to no smearing, with no zero-point, thermal or entropy terms and no spin–orbit coupling. They hold for this slab and coverage, and the slab's size wasn't varied for this case."], "values": [{"quantity": "adsorption energy", "definition": "The energy with the molecule in the lowest place that was found, less that of the surface and the molecule apart, so it's negative where it binds. No path from the gas was calculated.", "eV": {"r²SCAN+rVV10": -1.58, "HSE06-D3(BJ)": -1.68, "rev-vdW-DF2": -1.26, "RPBE": -0.53, "ωB97M-V": -1.43}, "agreement": "The slab's 4 methods with dispersion agree on the sign, and span 0.42 eV, or 27% of r²SCAN+rVV10's value. RPBE, without dispersion, has the same sign as r²SCAN+rVV10."}], "states": {"about": "All of these are r²SCAN+rVV10's, unless a key names another method. An atom's number is its place in the cell, and a bonded neighbour is any atom within about 1.3 times the sum of the covalent radii, which at a saddle can be a mere contact. A slab's gap and edges are those of the whole thin slab at its k-points, surface states and underside included, so they aren't the material's own. Those points omit Γ, so they can overstate even the slab's gap, and serve only to compare states. Where a molecule has no bound empty level, its LUMO is a state of its box. The dipole is the whole cell's, and is positive where its positive end is on top.", "each": [{"state": "the surface", "formula": "In₃₀As₃₀H₁₂", "forms_relaxed_by_dft": 1, "gap_eV": {"r²SCAN+rVV10": 1.79, "HSE06-D3(BJ)": 2.13}, "band_edges_from_the_vacuum_eV": {"r²SCAN+rVV10": {"highest_filled": -5.36, "lowest_empty": -3.57}, "HSE06-D3(BJ)": {"highest_filled": -5.51, "lowest_empty": -3.38}}, "dipole_e_Å": 0.12}, {"state": "InCl in the gas", "formula": "InCl", "bonded_neighbours_Å": {"In1": "Cl2 2.41", "Cl2": "In1 2.41"}, "bader_charges_e": {"In1": 0.67, "Cl2": -0.67}, "homo_lumo_gap_eV": {"r²SCAN+rVV10": 4.3, "HSE06-D3(BJ)": 4.72}}, {"state": "InCl on the surface", "formula": "In₃₁As₃₀H₁₂Cl", "forms_relaxed_by_dft": 2, "bonded_neighbours_Å": {"In73": "Cl74 2.65, As10 2.81, In7 3.11", "Cl74": "In8 2.59, In73 2.65"}, "bader_charges_e": {"In73": 0.61, "Cl74": -0.67}, "gap_eV": {"r²SCAN+rVV10": 1.66, "HSE06-D3(BJ)": 1.99}, "band_edges_from_the_vacuum_eV": {"r²SCAN+rVV10": {"highest_filled": -5.33, "lowest_empty": -3.67}, "HSE06-D3(BJ)": {"highest_filled": -5.47, "lowest_empty": -3.48}}, "dipole_e_Å": 0.14, "positions_Å": "In7 0.04 5.64 15.74; In8 4.29 5.71 15.83; As10 2.12 10.45 16.11; In73 1.41 7.98 17.26; Cl74 3.96 7.45 17.72"}]}, "run_times": ["relaxations with the learned potential PET-MAD and D3(BJ) (74 atoms): 66 s on 8 vCPUs (Intel Xeon).", "r²SCAN+rVV10 relaxation in our DFT code, with the learned potential PET-MAD choosing the steps, 3 runs (72 to 74 atoms): 109 to 198 s each on 16 vCPUs (AMD EPYC, Intel Xeon).", "r²SCAN+rVV10 single point in our DFT code, with a search for lower electronic states, 3 runs (72 to 74 atoms): 200 to 230 s each on 16 vCPUs (Intel Xeon, Intel Xeon 6975P-C).", "rev-vdW-DF2 single point in our DFT code, with a search for lower electronic states, 2 runs (72 to 74 atoms): 139 to 192 s each on 16 vCPUs (AMD EPYC 9755, Intel Xeon Platinum 8488C).", "RPBE single point in our DFT code, with a search for lower electronic states, 2 runs (72 to 74 atoms): 156 to 164 s each on 16 vCPUs (AMD EPYC 9755, Intel Xeon).", "HSE06-D3(BJ) single point in our DFT code, with a search for lower electronic states (72 atoms): 24 s on one H100.", "ωB97M-V single point in our DFT code, with a search for lower electronic states, 2 runs (72 to 74 atoms): 84 to 91 s each on one H100.", "r²SCAN+rVV10 relaxation of a molecule in our DFT code, with the learned potential PET-MAD choosing the steps (2 atoms): 14 s on 8 vCPUs (AMD EPYC).", "r²SCAN+rVV10 single point of a molecule in our DFT code, with a search for lower electronic states (2 atoms): 13 s on 8 vCPUs (AMD EPYC).", "rev-vdW-DF2 single point of a molecule in our DFT code, with a search for lower electronic states (2 atoms): 12 s on 8 vCPUs (AMD EPYC).", "RPBE single point of a molecule in our DFT code, with a search for lower electronic states (2 atoms): 6 s on 8 vCPUs (AMD EPYC).", "HSE06-D3(BJ) single point of a molecule in our DFT code, with a search for lower electronic states (2 atoms): 11 s on 8 vCPUs (AMD EPYC).", "ωB97M-V single point of a molecule in our DFT code, with a search for lower electronic states (2 atoms): 19 s on 8 vCPUs (AMD EPYC).", "HSE06-D3(BJ) single point in our DFT code, with a search for lower electronic states (74 atoms): 729 s on 16 vCPUs (AMD EPYC).", "a run of our DFT code that needed more memory (74 atoms): 2,545 s on 16 vCPUs (Intel Xeon)."]}